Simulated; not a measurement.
{"formula": "Na2TlAsCl6", "space_group": "R3", "property": "refractive index and optical absorption", "method": {"name": "r²SCAN+rVV10 by independent particles, moved to HSE06's gap, without excitons, local fields, phonons or spin–orbit coupling", "program": "dft", "known_error": "In our tests on 54 crystals with direct gaps over 1.2 eV, it missed the refractive index measured below the gap by 3% on average, while Abbe numbers were about a quarter too high, and absorption near the edge was often only half the measured."}, "notes": ["The onsets share the error of HSE06's gap. In our tests on ten halides of Tl or Pb, HSE06 without spin–orbit coupling missed the measured gap by 0.3 eV on average, either way.", "In our tests on five halides of Tl or Pb, HSE06's gap with the coupling was 0.4 to 1.0 eV narrower than the measured one.", "The remaining notes are on the crystal's structure and ground state.", "Without spin–orbit coupling, the gap in r²SCAN+rVV10 of a halide of Tl or Pb is typically about 10% too narrow.", "With spin–orbit coupling a gap in r²SCAN+rVV10 is usually too narrow, so it needn't be nearer the real one than the gap without."], "caution": "Some of these results are doubtful; see the notes after them.", "structure": {"cell": {"a": 6.958, "c": 18.95}, "sites": [["Na", "3a", 0, 0, 0], ["Na", "3a", 0, 0, 0.4752], ["Tl", "3a", 0, 0, 0.1919], ["As", "3a", 0, 0, 0.6686], ["Cl", "9b", 0.0034, 0.311, 0.7427], ["Cl", "9b", 0.0553, 0.7532, 0.5881]], "relaxed_in": "r²SCAN+rVV10", "starting_structure": "a calculated one from the Alexandria database"}, "values": {"refractive_index_at_long_wavelengths": 1.98, "electronic_permittivity": 3.92, "refractive_index_at_589_nm": 2.07, "refractive_index_at_589_nm_by_polarisation": {"across c": 2.06, "along c": 2.07}, "birefringence_at_long_wavelengths": 0.005, "birefringence_at_589_nm": 0.006, "abbe_number": 15, "onset_of_direct_absorption_at_1_per_μm_eV": 3.8, "onset_above_band_gap_eV": 0.05, "onset_of_direct_absorption_at_10_per_μm_eV": 4.06, "direct_absorption_at_589_nm_per_μm": 0, "efficiency_of_an_ideal_solar_cell_0.5_μm_thick_by_direct_absorption_percent": 0.2}, "ground_state": {"method": "r²SCAN+rVV10", "program": "dft", "energy_above_hull_meV_per_atom": 68, "magnetic_order": "none"}, "notes_on_the_results": {"notes": ["Every transition is moved up by 0.57 eV, which makes the least direct gap 3.80 eV, as in HSE06. The band gap in HSE06 is 3.75 eV, and without phonons nothing is absorbed between the two.", "The transition across r²SCAN+rVV10's least direct gap, at Γ, is allowed: its Kane energy 2|p|²/m is 2.38 eV, as a mean over polarisations (3.6 across c and 0.00 along c). That is summed over the 2 transitions within about 0.03 eV of the lowest.", "The polarisations' onsets lie close together: their spread, from where one reaches 1 per μm to where all do, is 0.08 eV.", "Up to 11 eV, the mean ε₂, smoothed by 0.1 eV, has peaks of 6.4 at 4.7 eV and 7.0 at 6.3 eV.", "Spin–orbit coupling, which is left out, narrows the least direct gap by 0.26 eV, and may move the onsets by as much."]}, "run_times": {"this_property": ["HSE06 single point with band energies (10 atoms, 25 k-points, bands at 4 k-points): 19 s on 16 vCPUs (Intel Xeon).", "r²SCAN+rVV10 single point with independent-particle optics (10 atoms, 4×4×4 k-mesh, 92 bands, k·p interpolation between the k-points): 55 s on 4 vCPUs (Intel Xeon).", "r²SCAN+rVV10 single point with independent-particle optics (10 atoms, 4×4×4 k-mesh, 1 k-point for the optics, 22 empty bands): 57 s on 4 vCPUs (Intel Xeon).", "Together these used 13 vCPU-minutes."]}}